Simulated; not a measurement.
{"formula": "Mg2GeBi", "space_group": "R3m", "property": "Bader charges", "method": {"name": "r²SCAN+rVV10, with Bader's analysis of the density", "program": "our DFT code", "known_error": "In our tests on over 100 crystals, our DFT code's and VASP's mean charges of an element differed by 0.01 e in the median, and by about 0.3 e at most, in perchlorates, where our DFT code's match a calculation with all the electrons."}, "notes": ["A Bader charge is not an oxidation state: in a salt it's usually smaller, and in an alloy it also counts how the atoms share the space.", "Our own script averages the atoms' charges, and gives any maximum of the density on a bond between two like atoms of a non-metal or metalloid to those atoms.", "Electrons between the atoms, as in an electride, count as an atom's unless the density has a maximum there.", "The values leave out spin–orbit coupling."], "structure": {"cell": {"a": 4.388, "c": 17.469}, "sites": [["Mg", "3a", 0, 0, 0], ["Mg", "3a", 0, 0, 0.2021], ["Ge", "3a", 0, 0, 0.5974], ["Bi", "3a", 0, 0, 0.4358]], "relaxed_in": "r²SCAN+rVV10", "starting_structure": "a calculated one from the Alexandria database"}, "values": {"mean_charges_e": {"Mg": 1.55, "Ge": -1.89, "Bi": -1.21}, "mean_basin_volumes_Å3": {"Mg": 7.2, "Ge": 38.0, "Bi": 44.6}}, "ground_state": {"method": "r²SCAN+rVV10", "program": "our DFT code", "energy_above_hull_meV_per_atom": 95, "magnetic_order": "none"}, "run_times": {"this_property": ["Our DFT code, r²SCAN+rVV10 single point with Bader charges (4 atoms, 2,560 k-points): 58 s on 4 vCPUs (Intel Xeon)."]}}